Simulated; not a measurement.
{"formula": "K4MnBr6", "space_group": "R-3c", "property": "orbital make-up of the electronic states", "method": {"name": "r²SCAN+U+rVV10 (U = 1.7 eV on Mn), with Löwdin's projections of the states", "program": "our DFT code", "known_error": "In our tests on eleven compounds of Cr to Ni, VASP's U, which acts on other orbitals than our DFT code's, gave the d states 1 to 9 points more of the valence edge, in one made the lowest empty state another band's, and moved the d states' centre up by up to 0.4 eV and the anion's p down by up to 0.6 in the five where those were compared, while another choice of orbitals often changes a share by 10 to 60% of itself."}, "notes": ["Our DFT code projects the states on free atoms' orbitals, made orthogonal by Löwdin's method, and our own script averages over energy, so counts and shares are approximate.", "A shell's centre is the mean energy of the middle 80% of its filled states, over all its element's atoms, and its marks are the means around their 10% and 90% points. Its count includes its share of the bonds, so a formally empty shell has one too.", "Energies are from the valence-band top, and states are counted down to −12 eV, or −17 for K 3p and Br 4p. A shell may have gaps between its marks, so its centre is a mean and needn't be a level. Weight in a distant band can pull a mark far out, and the centre too.", "The U lowers the filled states of the shell that it acts on and raises the empty ones, so these figures depend on its size.", "The shares of the highest filled and the lowest empty state are means over any states that are degenerate with them. Those within 0.3 eV can differ, since a flatter band nearby can outweigh that state.", "The rest of the states lies in shells that aren't named, such as most elements' outer s, or in no orbital, as between the atoms. At the lowest empty state it is so large that the named shells are a poor description. Most metals' empty p shells aren't projected on, so their neighbours' counts and shares take in part of that weight.", "These states are calculated without spin–orbit coupling, which would split Br 4p.", "The remaining notes are on the crystal's structure and ground state.", "In our tests on five chlorides and bromides, the gap in r²SCAN with a U was up to 1.5 eV too narrow.", "r²SCAN+U+rVV10 can choose the wrong magnetic order, or give one to a crystal that really has none."], "caution": "The crystal's structure or ground state is in some doubt; see the notes after the results.", "structure": {"cell": {"a": 12.509, "c": 15.452}, "sites": [["K", "6a", 0, 0, 0.25], ["K", "18e", 0.3793, 0, 0.25], ["Mn", "6b", 0, 0, 0], ["Br", "36f", 0.0327, 0.1916, 0.3985]], "relaxed_in": "r²SCAN+U+rVV10 (U = 1.7 eV on Mn)", "starting_structure": "a calculated one from the Materials Project"}, "values": {"filled_shells": {"K 3p": {"electrons_per_atom": 6.0, "centre_eV": -12.34, "lower_mark_eV": -12.4, "upper_mark_eV": -12.2}, "Mn 3d": {"electrons_per_atom": 5.2, "centre_eV": -3.07, "lower_mark_eV": -3.7, "upper_mark_eV": -0.9}, "Br 4p": {"electrons_per_atom": 5.7, "centre_eV": -1.52, "lower_mark_eV": -2.8, "upper_mark_eV": -0.6}}, "shares_within_0.3_eV_of_the_valence_band_top_percent": {"Br 4p": 78, "Mn 3d": 21, "the rest": 2}, "shares_within_0.3_eV_of_the_conduction_band_bottom_percent": {"Mn 3d": 85, "Br 4p": 2, "the rest": 13}, "shares_of_the_highest_filled_state_percent": {"Br 4p": 78, "Mn 3d": 20, "the rest": 1}, "shares_of_the_lowest_empty_state_percent": {"Br 4p": 3, "Mn 3d": 1, "the rest": 97}}, "ground_state": {"method": "r²SCAN+U+rVV10", "program": "our DFT code", "energy_above_hull_meV_per_atom": 0, "magnetic_order": "antiferromagnetic", "kind_of_order_is_decided_in_this_method": false}, "notes_on_the_results": {"notes": ["The highest energy at which K 3p holds most of the states is −12.11 eV, and the next band begins 8.40 eV above that.", "The remaining notes are on the crystal's structure and ground state.", "The magnetic order is undecided, since the lowest states are too close to rank with confidence. The spins lie 7.7 Å or more apart and hardly couple, so they would be paramagnetic at all but the lowest temperatures.", "The gap depends on the order: in r²SCAN+U+rVV10 and on the same k-points, another state, with a net moment of 5.0 μB per formula unit, has a gap that is 0.19 eV narrower."]}, "run_times": {"this_property": ["Our DFT code, r²SCAN+U+rVV10 single point with density of states (22 atoms, 3×3×3 k-mesh, 7×7×7 k-mesh for the density of states, spin-polarised): 88 s on 16 vCPUs (AMD EPYC)."]}}